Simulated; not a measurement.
{"formula": "CaAgBr4", "space_group": "P2_1/c", "property": "orbital make-up of the electronic states", "method": {"name": "r²SCAN+rVV10, with Löwdin's projections of the states", "program": "our DFT code", "known_error": "In our tests on 61 crystals, our DFT code and VASP agreed within 0.05 eV on a centre and 1 point on a share nine times in ten, but another choice of orbitals often changes a share by 10 to 60% of itself, and typically moves a centre by 0.1 eV, or by 0.3 for an early metal's d and 0.7 for a metal's p."}, "notes": ["Our DFT code projects the states on free atoms' orbitals, made orthogonal by Löwdin's method, and our own script averages over energy, so counts and shares are approximate.", "A shell's centre is the mean energy of the middle 80% of its filled states, over all its element's atoms, and its marks are the means around their 10% and 90% points. Its count includes its share of the bonds, so a formally empty shell has one too.", "Energies are from the valence-band top, and states are counted down to −12 eV, or −17 for Br 4p. A shell may have gaps between its marks, so its centre is a mean and needn't be a level. Weight in a distant band can pull a mark far out, and the centre too.", "The shares of the highest filled and the lowest empty state are means over any states that are degenerate with them. Those within 0.3 eV can differ, since a flatter band nearby can outweigh that state.", "The rest of the states lies in shells that aren't named, such as most elements' outer s, or in no orbital, as between the atoms. Most metals' empty p shells aren't projected on, so their neighbours' counts and shares take in part of that weight.", "The empty d shell of Ca is projected on for the shares, and not for the counts.", "The d shell of Ca is wide enough to take in part of the neighbours' states, so its weight in the filled states can be too high.", "These states are calculated without spin–orbit coupling, which would split Br 4p.", "The remaining notes are on the crystal's structure and ground state.", "Without a U, the gap in r²SCAN+rVV10 of a compound with moments on an open d shell can be several times too narrow.", "r²SCAN+rVV10 can choose the wrong magnetic order, or give one to a crystal that really has none."], "values": {"filled_shells": {"Ag 4d": {"electrons_per_atom": 9.6, "centre_eV": -3.33, "lower_mark_eV": -4.3, "upper_mark_eV": -1.5}, "Br 4p": {"electrons_per_atom": 5.5, "centre_eV": -2.0, "lower_mark_eV": -3.7, "upper_mark_eV": -0.7}}, "shares_within_0.3_eV_of_the_valence_band_top_percent": {"Br 4p": 76, "Ag 4d": 22, "Ca 3d": 1, "the rest": 1}, "shares_within_0.3_eV_of_the_conduction_band_bottom_percent": {"Br 4p": 70, "Ag 4d": 28, "Ca 3d": 1, "the rest": 2}, "shares_of_the_highest_filled_state_percent": {"Br 4p": 77, "Ag 4d": 21, "Ca 3d": 1, "the rest": 1}, "shares_of_the_lowest_empty_state_percent": {"Br 4p": 69, "Ag 4d": 29, "Ca 3d": 1, "the rest": 2}}, "structure": {"cell": {"a": 6.856, "b": 4.182, "c": 12.723, "beta": 102.39}, "sites": [["Ag", "2a", 0, 0, 0], ["Ca", "2d", 0.5, 0, 0.5], ["Br", "4e", 0.1069, 0.0809, 0.3719], ["Br", "4e", 0.3658, 0.4986, 0.626]], "relaxed_in": "r²SCAN+rVV10", "starting_structure": "a calculated one from the Alexandria database"}, "ground_state": {"method": "r²SCAN+rVV10", "program": "our DFT code", "energy_above_hull_meV_per_atom": 33, "magnetic_order": "antiferromagnetic"}, "run_times": {"this_property": ["Our DFT code, r²SCAN+rVV10 single point with density of states, 2 runs (24 atoms, 63 k-points, 325-point k-mesh for the density of states, spin-polarised): 4.5 to 6.7 min each on 16 vCPUs (Intel Xeon).", "Of these, the runs added for the analysis of the shells (methods run: r²SCAN+rVV10) used 72 vCPU-minutes.", "Of these, the runs added for the analysis of the band edges (methods run: r²SCAN+rVV10) used 1.8 vCPU-hours.", "A calculation may also rest on runs that weren't added for it."]}}